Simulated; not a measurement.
{"formula": "SrRu2Si2", "space_group": "I4/mmm", "property": "plasma frequency and Fermi velocity", "method": {"name": "r²SCAN", "program": "The DFT code and BoltzTraP2 26.3.1", "known_error": "In our tests on 28 metals, its plasma frequencies missed the measured ones by 13% in the median and were mostly too high, most of all in the magnets Fe and FeSn, at 1.7 and 2.6 times the measured."}, "notes": ["BoltzTraP2 interpolated the bands from 210 irreducible k-points. The sums over the Fermi surface are at 300 K, without spin–orbit coupling. The plasma frequency is Drude's, unscreened. All electrons are taken to have one mean free path λ, which isn't calculated. Correlations that make electrons heavier are left out."], "values": {"plasma_frequency_eV": 2.96, "rms_fermi_velocity_1e5_m_per_s": 4.16, "resistivity_times_mean_free_path_1e-16_ohm_m2": 25.4, "lowest_plasma_frequency_eV": 2.64, "highest_plasma_frequency_eV": 3.11, "resistivity_times_mean_free_path_along_best_axis_1e-16_ohm_m2": 22.9, "resistivity_times_mean_free_path_along_worst_axis_1e-16_ohm_m2": 32.9}, "structure": {"cell": {"a": 4.245, "c": 10.181}, "sites": [["Sr", "2a", 0, 0, 0], ["Ru", "4d", 0, 0.5, 0.25], ["Si", "4e", 0, 0, 0.3514]], "relaxed_in": "r²SCAN", "starting_structure": "a calculated one, made by putting other elements into a structure from the Materials Project or the Crystallography Open Database and relaxing it with the learned potential PET-OMat"}, "ground_state": {"method": "r²SCAN", "program": "dft", "energy_above_hull_meV_per_atom": 23, "magnetic_order": "none"}, "notes_on_the_results": {"notes": ["The plasma frequency is 3.11 eV in the ab plane and 2.64 along c, with a root mean square of 2.96. On their own k-mesh, these sums have 0.35 states per eV and atom at the Fermi level.", "The resistivity times λ is 22.9 × 10⁻¹⁶ Ω m² in the ab plane and 32.9 along c, with a harmonic mean of 25.4.", "The remaining notes are on the crystal's structure and ground state.", "The crystal lies 23 meV per atom above another structure of this formula, one from Alexandria in space group Fddd."]}, "run_times": {"this_property": ["r²SCAN single point with band energies, 3 runs (5 atoms, 512 k-points): from 9 s (bands at 89 k-points) to 22 s (bands at 320 k-points) on 4 vCPUs, summing to 45 s.", "BoltzTraP2, band interpolation and Boltzmann transport, 2 runs (5 atoms, 5 bands): 5 s (210 irreducible k-points) and 6 s (89 irreducible k-points) on 4 vCPUs (AMD EPYC).", "Together these used 3.7 vCPU-minutes."]}}